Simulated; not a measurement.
{"formula": "Hf2N", "space_group": "P4_2/mnm", "property": "band gap", "method": {"name": "HSE06, without phonons or spin–orbit coupling", "program": "dft", "known_error": "In our tests HSE06 closed several narrow gaps, of up to 0.3 eV, and an optical one of 0.75 eV. A zero can also be false where the real crystal has a lower symmetry."}, "notes": ["The calculation keeps the crystal's symmetry, so it could miss a gap that needs orbitals or charges to order, or atoms to pair."], "caution": "The crystal's structure or ground state is in some doubt; see the notes after the results.", "structure": {"cell": {"a": 5.325, "c": 3.25}, "sites": [["Hf", "4f", 0.2953, 0.2953, 0], ["N", "2a", 0, 0, 0]], "relaxed_in": "r²SCAN", "starting_structure": "a calculated one from the Materials Project"}, "values": {"band_gap_eV": 0.0}, "ground_state": {"method": "r²SCAN", "program": "dft", "energy_above_hull_meV_per_atom": 13, "band_gap_eV": 0.0, "band_gap_with_spin_orbit_eV": 0.0, "magnetic_order": "none"}, "notes_on_the_results": {"notes": ["The remaining notes are on the crystal's structure and ground state.", "Another structure of this formula, one from OQMD in space group Pnnm, lies 7 meV per atom below the crystal."]}, "run_times": {"this_property": ["HSE06 single point with band energies (6 atoms, 225 k-points, bands at 9 k-points): 93 s on 16 vCPUs (AMD EPYC)."]}}